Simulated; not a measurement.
{"formula": "CaPbSiO5", "space_group": "C2/c", "property": "band gap", "method": {"name": "HSE06, without phonons or spin–orbit coupling, but for the values that name the coupling", "program": "dft", "known_error": "In our tests on 150 semiconductors to which it gave 1 to 4 eV, HSE06 missed the measured gap by 0.3 eV on average, and was up to about 1 eV too narrow in ionic ones."}, "notes": ["The change that spin–orbit coupling makes to the gap is from HSE06 made self-consistent with it.", "Coordinates of k are in the reciprocal axes of the conventional cell."], "structure": {"cell": {"a": 6.778, "b": 9.124, "c": 7.284, "beta": 112.47}, "sites": [["Ca", "4e", 0, 0.3455, 0.25], ["Pb", "4a", 0, 0, 0], ["Si", "4e", 0, 0.6819, 0.25], ["O", "4e", 0, 0.1001, 0.25], ["O", "8f", 0.1212, 0.215, 0.6403], ["O", "8f", 0.1627, 0.4305, 0.9152]], "relaxed_in": "r²SCAN", "starting_structure": "a calculated one from the Alexandria database"}, "values": {"band_gap_eV": 3.33, "gap_type": "indirect", "valence_top_at": "zone-boundary point k = (0.5, 0.5, 0)", "conduction_bottom_at": "Γ", "least_direct_gap_eV": 3.53, "least_direct_gap_at": "Γ", "band_gap_with_spin_orbit_eV": 3.34, "least_direct_gap_with_spin_orbit_eV": 3.55}, "ground_state": {"method": "r²SCAN", "program": "dft", "energy_above_hull_meV_per_atom": 25, "band_gap_eV": 2.39, "band_gap_with_spin_orbit_eV": 2.41, "magnetic_order": "none"}, "run_times": {"this_property": ["HSE06 single point with band energies, 2 runs (16 atoms): 16 s (3×3×3 k-mesh, bands at 1 k-point) and 19 s (48 k-points, bands at 4 k-points) on 16 vCPUs (Intel Xeon).", "HSE06+SOC single point with band energies (16 atoms, 3×3×3 k-mesh, bands at 1 k-point): 1.9 min on 16 vCPUs (Intel Xeon).", "Together these used 41 vCPU-minutes."]}}